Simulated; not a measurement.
{"formula": "TiNbGe2Sb2", "space_group": "P4mm", "property": "relaxed structure and formation energy", "method": {"name": "r²SCAN", "program": "dft", "known_error": "On compounds other than oxides and halides in our tests, it missed measured formation enthalpies by 0.06 eV per atom and volumes by 1.6% on average. Its competing phases and elements may have used one too. Put on one zero, their energies agreed within 0.13 meV per atom in nine of ten, but about one magnetic run in fifty ended in another state."}, "notes": ["A learned potential took the relaxation's first steps, and DFT finished it. No distortion of lower symmetry was looked for, except any that an order of spins or orbitals brings, so the crystal may be unstable against one.", "The values with spin–orbit coupling rest on a further run, with no atom moved. All the others leave it out.", "The hull is built from a list of measured and predicted phases of these elements, in the same method. Most of those were relaxed by a learned potential and then loosely by DFT, which in a few left the potential's cell as it was.", "In our tests the cohesive energies of 22 transition metals missed by 0.4 eV per atom on average, and a compound carries its elements' errors in proportion.", "The states at the Fermi level are averaged over about 0.1 eV.", "A label such as Sb1 counts that element's sites, in the structure's order.", "Our list of phases has no other structure of this formula, so none was compared."], "structure": {"cell": {"a": 3.712, "c": 8.252}, "sites": [["Ti", "1a", 0, 0, 0], ["Nb", "1b", 0.5, 0.5, 0.4923], ["Ge", "2c", 0.5, 0, 0.2441], ["Sb", "1a", 0, 0, 0.6364], ["Sb", "1b", 0.5, 0.5, 0.8649]], "relaxed_in": "r²SCAN", "before_relaxation": {"source": "a calculated one from the Open Quantum Materials Database", "space_group": "P4mm", "cell": {"a": 3.731, "c": 8.276}, "sites": [["Ti", "1a", 0, 0, 0], ["Nb", "1b", 0.5, 0.5, 0.4929], ["Ge", "2c", 0.5, 0, 0.2437], ["Sb", "1a", 0, 0, 0.6372], ["Sb", "1b", 0.5, 0.5, 0.8661]]}}, "values": {"formation_energy_eV_per_atom": -0.415, "energy_above_hull_meV_per_atom": 0, "cohesive_energy_eV_per_atom": 4.41, "band_gap_eV": 0.0, "states_at_fermi_level_per_eV_per_atom": 0.33, "unenhanced_sommerfeld_coefficient_mJ_per_K2_per_mol_of_atoms": 0.77, "density_g_per_cm3": 7.73, "volume_Å3_per_atom": 18.96, "magnetic_order": "none", "formation_energy_with_spin_orbit_eV_per_atom": -0.415, "band_gap_with_spin_orbit_eV": 0.0, "states_at_fermi_level_with_spin_orbit_per_eV_per_atom": 0.33, "dimensions_of_bonding": 3, "is_polar": true, "nearest_neighbours_Å": {"Ge–Ge": 2.63, "Ti–Ge": 2.74, "Nb–Ge": 2.76, "Ti–Sb": 2.85, "Nb–Sb": 2.88}, "neighbours": {"Ti": "4 Ge at 2.74 Å and 5 Sb (4 at 2.85 and 1 at 3.00 Å)", "Nb": "4 Ge at 2.76 Å and 5 Sb (4 at 2.88 and 1 at 3.08 Å)", "Ge": "4 Ge at 2.63 Å, 2 Ti at 2.74 Å and 2 Nb at 2.76 Å", "Sb1": "4 Nb at 2.88 Å, 1 Ti at 3.00 Å and 4 Sb at 3.23 Å", "Sb2": "4 Ti at 2.85 Å, 1 Nb at 3.08 Å and 4 Sb at 3.23 Å"}, "shortest_distances_of_other_pairs_Å": {"Ge–Sb": 3.64, "Ti–Ti": 3.71, "Nb–Nb": 3.71}, "lowest_mixture_of_other_formulas": [{"formula": "NbGeSb", "space_group": "P4/nmm", "share_of_atoms": 0.5, "formation_energy_eV_per_atom": -0.371, "structure_is_from": "the Materials Project"}, {"formula": "TiGeSb", "space_group": "P4/nmm", "share_of_atoms": 0.5, "formation_energy_eV_per_atom": -0.445, "structure_is_from": "the Materials Project"}], "energy_above_that_mixture_meV_per_atom": -8}, "notes_on_the_results": {"notes": ["The formation energy is relative to ω-Ti (lower in r²SCAN than its usual form), bcc Nb, diamond Ge and rhombohedral Sb.", "No lower state came from starting with parallel or opposed spins."]}, "run_times": {"relaxation_and_ground_state": ["The learned potential PET-MAD, first guess at the structure, which DFT may not use (6 atoms): 11 s on 4 vCPUs (AMD EPYC).", "r²SCAN single point, 12 runs: from 8 s (6 atoms, 294 k-points, light settings) to 36 s (12 atoms, 196 k-points, spin-polarised, light settings) on 4 vCPUs (AMD EPYC), summing to 3.4 min.", "r²SCAN single point (12 atoms, 192 k-points, spin-polarised, light settings): 22 s on 16 vCPUs (AMD EPYC).", "r²SCAN relaxation (6 atoms, 300 k-points, 5 steps): 19 s on 4 vCPUs (AMD EPYC).", "r²SCAN single point with band energies (6 atoms, 384 k-points, bands at 198 k-points): 26 s on 4 vCPUs (AMD EPYC).", "r²SCAN single point with density of states (6 atoms, 216 k-points, 1,728-point k-mesh for the density of states): 21 s on 4 vCPUs (AMD EPYC).", "r²SCAN+SOC single point with density of states (6 atoms, 216 k-points, 1,728-point k-mesh for the density of states): 29 s on 16 vCPUs (AMD EPYC).", "Together these used 32 vCPU-minutes."]}}